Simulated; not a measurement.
{"formula": "Ra3CdTa2O9", "space_group": "P-3m1", "property": "spin–orbit splittings at the band edges", "method": {"name": "r²SCAN with spin–orbit coupling", "program": "dft", "known_error": "In our tests on 11 semiconductors with no atom heavier than tellurium, r²SCAN's split-off energies were typically 5% under the measured ones (in Carrier and Wei, arXiv:cond-mat/0403409), while its gaps are usually too narrow, and its spin splittings have had only one test against measurement (Sakano et al., arXiv:1205.3005)."}, "notes": ["The bands, and so the gap, were made self-consistent with spin–orbit coupling, with no atom moved.", "The crystal has an inversion, which with time reversal keeps every level twofold, so no band's spins are split.", "The remaining notes are on the crystal's structure and ground state.", "Nearly all the compounds of Ra from which the hull is built are copies of like elements' compounds, so a missing competing phase is likelier than usual.", "In a wide-gap oxide of Ti, V, Nb, Ta, Mo or W, the gap in r²SCAN is typically 0 to 15% below the measured edge of absorption, by our tests.", "With spin–orbit coupling a gap in r²SCAN is usually too narrow, so it needn't be nearer the real one than the gap without."], "structure": {"cell": {"a": 5.954, "c": 7.346}, "sites": [["Ra", "1a", 0, 0, 0], ["Ra", "2d", "1/3", "2/3", 0.3369], ["Cd", "1b", 0, 0, 0.5], ["Ta", "2d", "1/3", "2/3", 0.8323], ["O", "3e", 0.5, 0, 0], ["O", "6i", 0.1781, 0.8219, 0.6873]], "relaxed_in": "r²SCAN", "starting_structure": "a guess, made by putting other elements into another crystal's structure, with its cell estimated from like compounds, by learned potentials and a fit to DFT's volumes"}, "values": {"r²SCAN_gap_without_the_coupling_eV": 4.14, "r²SCAN_gap_with_the_coupling_eV": 3.99, "valence_top_at": "A", "conduction_bottom_at": "Γ", "valence_spin_splitting_meV": 0, "valence_spin_splitting_coefficient_α_eV_Å": 0, "conduction_split_off_energy_eV": 0.29, "conduction_spin_splitting_meV": 0, "conduction_spin_splitting_coefficient_α_eV_Å": 0}, "ground_state": {"method": "r²SCAN", "program": "dft", "energy_above_hull_meV_per_atom": 0, "magnetic_order": "none"}, "notes_on_the_results": {"notes": ["Without the coupling, the valence edge at A has three levels within 7.5 meV. With it, the second pair of levels there lies 95 meV lower than the first, and the third 98 meV lower. The closest fit to one threefold level has a split-off energy of 97 meV, with the reverse of the coupling's sign in p orbitals. That doesn't count as a value, since without the coupling another level lies only 7.0 meV beyond them, and may be among those pairs.", "Without the coupling, the conduction edge at Γ has three levels within 222 meV. With it, the second pair of levels there lies 212 meV higher than the first, and the third 437 meV higher. That fits one threefold level which the crystal field has split, with a split-off energy of 287 meV, though the levels' orbitals weren't examined."]}, "run_times": {"this_property": ["r²SCAN+SOC single point with band energies (15 atoms, 48 k-points, with a search for the band edges over many further k-points): 91 s on 16 vCPUs (AMD EPYC)."]}}